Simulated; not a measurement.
{"series": "Core levels of the products of the adsorption of compounds of Hf on Ge(100)-(2×1), with one OH and one H on each dimer, and every OH on the same side of the row", "what_changes": "the ligands", "about": "These values are gathered from the members' own records, and the series may have further members that aren't given here. A pair of members is compared in the methods that have both. The methods disagree on it if two put it in opposite orders, each by more than any stated margin, and it's otherwise too close to tell if one is within that margin. Signs are counted likewise. A percentage is null where the mean size is within the margin. Agreement between methods doesn't show that they're right.", "quantities": [{"quantity": "Hf 4f7/2 binding energy from the clean face's vacuum level, in eV", "methods_and_checks": ["Plane-wave PAW DFT in VASP 6.6.1, as the difference of total energies with and without a core hole, corrected on a surface for the hole's periodic images. Each functional takes the same structure, which r²SCAN+rVV10 in our DFT code relaxed, mostly from a learned potential's proposal. Each element's binding energies are tied to one measured line, so the functionals' agreement on their size shows little, and it's their changes between members that test them. The runs have a frozen core, and on our test molecules r²SCAN's 2p shifts of Al, Si, P and S were on average 6 to 7% larger than all-electron PySCF's, by up to 0.6 eV, and some metals' were off by as large a share or more. A small shift whose initial- and final-state parts nearly cancel can be off by a larger one. A member with unlike atoms of an element gives the sort that its note names. Unless the quantity names an element, that atom can be of another element from one member to the next, as the one that binds comes first. Outside metals each face has its own zero, its vacuum level, so a change of binding energy between faces includes that of their potentials, and spectra wouldn't show it as it stands. Members can differ in their site and coverage, and their own records have the known errors."], "members": [{"member": "HfCl4", "note": "4f7/2 of Hf in Cl3Hf, bonded to 3 Cl, and to 2 O of the surface; its own record has a doubt; its sort is unchecked against measurements. Its energy was slow to settle, probably as electrons drifted into a level that the hole pulls down, so every functional's value may include some or all of that transfer.", "r²SCAN": 21.74, "HSE06": 21.77, "PBEsol": 21.33}, {"member": "Hf(NMe2)4", "note": "4f7/2 of Hf in C8H25HfN4, bonded to 4 N, and to 2 O of the surface; its sort is unchecked against measurements", "r²SCAN": 19.97, "HSE06": 19.96, "PBEsol": 19.61}, {"member": "HfCp(NMe2)3", "note": "4f7/2 of Hf in C11H24HfN3, bonded to 3 N and 5 C, and to O of the surface; its sort is unchecked against measurements", "r²SCAN": 20.18, "HSE06": 20.11, "PBEsol": 19.85}], "agreement": {"margin": 0.1, "all methods": {"on_each_member's_sign": {"agree": 3, "disagree": 0}, "on_each_pair's_order": {"agree": 3, "disagree": 0}}, "HSE06 against r²SCAN": {"on_each_member's_sign": {"agree": 3, "disagree": 0}, "on_each_pair's_order": {"agree": 3, "disagree": 0}, "mean_difference": -0.0167, "mean_absolute_difference_as_percent_of_the_mean_size": 0.2, "mean_absolute_difference_in_changes_between_members_as_percent_of_their_mean_size": 5.6}, "PBEsol against r²SCAN": {"on_each_member's_sign": {"agree": 3, "disagree": 0}, "on_each_pair's_order": {"agree": 3, "disagree": 0}, "mean_difference": -0.367, "mean_absolute_difference_as_percent_of_the_mean_size": 1.8, "mean_absolute_difference_in_changes_between_members_as_percent_of_their_mean_size": 4.5}}}, {"quantity": "shift of the named atom's line from the free molecule's, in eV", "methods_and_checks": ["Plane-wave PAW DFT in VASP 6.6.1, as the difference of total energies with and without a core hole, corrected on a surface for the hole's periodic images. Each functional takes the same structure, which r²SCAN+rVV10 in our DFT code relaxed, mostly from a learned potential's proposal. Each element's binding energies are tied to one measured line, so the functionals' agreement on their size shows little, and it's their changes between members that test them. The runs have a frozen core, and on our test molecules r²SCAN's 2p shifts of Al, Si, P and S were on average 6 to 7% larger than all-electron PySCF's, by up to 0.6 eV, and some metals' were off by as large a share or more. A small shift whose initial- and final-state parts nearly cancel can be off by a larger one. A member with unlike atoms of an element gives the sort that its note names. Unless the quantity names an element, that atom can be of another element from one member to the next, as the one that binds comes first. Outside metals each face has its own zero, its vacuum level, so a change of binding energy between faces includes that of their potentials, and spectra wouldn't show it as it stands. Members can differ in their site and coverage, and their own records have the known errors."], "members": [{"member": "HfCl4", "note": "4f7/2 of Hf in Cl3Hf, bonded to 3 Cl, and to 2 O of the surface; counted from free HfCl4's Hf bonded to 4 Cl; its own record has a doubt; its sort is unchecked against measurements. Its energy was slow to settle, probably as electrons drifted into a level that the hole pulls down, so every functional's value may include some or all of that transfer.", "r²SCAN": -2.52, "HSE06": -2.5, "PBEsol": -2.55}, {"member": "Hf(NMe2)4", "note": "4f7/2 of Hf in C8H25HfN4, bonded to 4 N, and to 2 O of the surface; counted from free Hf(NMe2)4's Hf bonded to 4 N; its sort is unchecked against measurements", "r²SCAN": -0.22, "HSE06": -0.23, "PBEsol": -0.3}, {"member": "HfCp(NMe2)3", "note": "4f7/2 of Hf in C11H24HfN3, bonded to 3 N and 5 C, and to O of the surface; counted from free HfCp(NMe2)3's Hf bonded to 3 N and 5 C; its sort is unchecked against measurements", "r²SCAN": -0.27, "HSE06": -0.27, "PBEsol": -0.32}], "agreement": {"margin": 0.1, "all methods": {"on_each_member's_sign": {"agree": 3, "disagree": 0}, "on_each_pair's_order": {"agree": 2, "disagree": 0, "too_close_to_tell": 1}}, "HSE06 against r²SCAN": {"on_each_member's_sign": {"agree": 3, "disagree": 0}, "on_each_pair's_order": {"agree": 2, "disagree": 0, "too_close_to_tell": 1}, "mean_difference": 0.00333, "mean_absolute_difference_as_percent_of_the_mean_size": 1.0, "mean_absolute_difference_in_changes_between_members_as_percent_of_their_mean_size": 1.3}, "PBEsol against r²SCAN": {"on_each_member's_sign": {"agree": 3, "disagree": 0}, "on_each_pair's_order": {"agree": 2, "disagree": 0, "too_close_to_tell": 1}, "mean_difference": -0.0533, "mean_absolute_difference_as_percent_of_the_mean_size": 5.3, "mean_absolute_difference_in_changes_between_members_as_percent_of_their_mean_size": 2.2}}}, {"quantity": "shift from the substrate's own line, of a surface atom that the species has changed, in eV", "methods_and_checks": ["Plane-wave PAW DFT in VASP 6.6.1, as the difference of total energies with and without a core hole, corrected on a surface for the hole's periodic images. Each functional takes the same structure, which r²SCAN+rVV10 in our DFT code relaxed, mostly from a learned potential's proposal. Each element's binding energies are tied to one measured line, so the functionals' agreement on their size shows little, and it's their changes between members that test them. The runs have a frozen core, and on our test molecules r²SCAN's 2p shifts of Al, Si, P and S were on average 6 to 7% larger than all-electron PySCF's, by up to 0.6 eV, and some metals' were off by as large a share or more. A small shift whose initial- and final-state parts nearly cancel can be off by a larger one. A member with unlike atoms of an element gives the sort that its note names. Unless the quantity names an element, that atom can be of another element from one member to the next, as the one that binds comes first. Outside metals each face has its own zero, its vacuum level, so a change of binding energy between faces includes that of their potentials, and spectra wouldn't show it as it stands. Members can differ in their site and coverage, and their own records have the known errors."], "members": [{"member": "HfCl4", "note": "3d5/2 of surface Ge bonded to 3 Ge, and to Cl of the species; its sort is unchecked against measurements", "r²SCAN": 0.65, "HSE06": 0.66, "PBEsol": 0.58}, {"member": "Hf(NMe2)4", "note": "3d5/2 of surface Ge bonded to 3 Ge, and to N of the species; its sort is unchecked against measurements", "r²SCAN": 0.43, "HSE06": 0.47, "PBEsol": 0.37}], "agreement": {"margin": 0.1, "all methods": {"on_each_member's_sign": {"agree": 2, "disagree": 0}, "on_each_pair's_order": {"agree": 1, "disagree": 0}}, "HSE06 against r²SCAN": {"on_each_member's_sign": {"agree": 2, "disagree": 0}, "on_each_pair's_order": {"agree": 1, "disagree": 0}, "mean_difference": 0.025, "mean_absolute_difference_as_percent_of_the_mean_size": 4.6, "mean_absolute_difference_in_changes_between_members_as_percent_of_their_mean_size": 13.6}, "PBEsol against r²SCAN": {"on_each_member's_sign": {"agree": 2, "disagree": 0}, "on_each_pair's_order": {"agree": 1, "disagree": 0}, "mean_difference": -0.065, "mean_absolute_difference_as_percent_of_the_mean_size": 12.0, "mean_absolute_difference_in_changes_between_members_as_percent_of_their_mean_size": 4.5}}}, {"quantity": "N 1s binding energy from the clean face's vacuum level, in eV", "methods_and_checks": ["Plane-wave PAW DFT in VASP 6.6.1, as the difference of total energies with and without a core hole, corrected on a surface for the hole's periodic images. Each functional takes the same structure, which r²SCAN+rVV10 in our DFT code relaxed, mostly from a learned potential's proposal. Each element's binding energies are tied to one measured line, so the functionals' agreement on their size shows little, and it's their changes between members that test them. The runs have a frozen core, and on our test molecules r²SCAN's 2p shifts of Al, Si, P and S were on average 6 to 7% larger than all-electron PySCF's, by up to 0.6 eV, and some metals' were off by as large a share or more. A small shift whose initial- and final-state parts nearly cancel can be off by a larger one. A member with unlike atoms of an element gives the sort that its note names. Unless the quantity names an element, that atom can be of another element from one member to the next, as the one that binds comes first. Outside metals each face has its own zero, its vacuum level, so a change of binding energy between faces includes that of their potentials, and spectra wouldn't show it as it stands. Members can differ in their site and coverage, and their own records have the known errors."], "members": [{"member": "Hf(NMe2)4", "note": "1s of N in C8H25HfN4, bonded to 2 C and Hf, and to Ge of the surface; its sort is unchecked against measurements", "r²SCAN": 403.28, "HSE06": 403.36, "PBEsol": 403.38}, {"member": "HfCp(NMe2)3", "note": "1s of N in C11H24HfN3, bonded to 2 C and Hf; its sort is unchecked against measurements", "r²SCAN": 401.83, "HSE06": 401.85, "PBEsol": 402.01}], "agreement": {"margin": 0.1, "all methods": {"on_each_member's_sign": {"agree": 2, "disagree": 0}, "on_each_pair's_order": {"agree": 1, "disagree": 0}}, "HSE06 against r²SCAN": {"on_each_member's_sign": {"agree": 2, "disagree": 0}, "on_each_pair's_order": {"agree": 1, "disagree": 0}, "mean_difference": 0.05, "mean_absolute_difference_as_percent_of_the_mean_size": 0.0, "mean_absolute_difference_in_changes_between_members_as_percent_of_their_mean_size": 4.1}, "PBEsol against r²SCAN": {"on_each_member's_sign": {"agree": 2, "disagree": 0}, "on_each_pair's_order": {"agree": 1, "disagree": 0}, "mean_difference": 0.14, "mean_absolute_difference_as_percent_of_the_mean_size": 0.0, "mean_absolute_difference_in_changes_between_members_as_percent_of_their_mean_size": 5.5}}}, {"quantity": "C 1s binding energy from the clean face's vacuum level, in eV", "methods_and_checks": ["Plane-wave PAW DFT in VASP 6.6.1, as the difference of total energies with and without a core hole, corrected on a surface for the hole's periodic images. Each functional takes the same structure, which r²SCAN+rVV10 in our DFT code relaxed, mostly from a learned potential's proposal. Each element's binding energies are tied to one measured line, so the functionals' agreement on their size shows little, and it's their changes between members that test them. The runs have a frozen core, and on our test molecules r²SCAN's 2p shifts of Al, Si, P and S were on average 6 to 7% larger than all-electron PySCF's, by up to 0.6 eV, and some metals' were off by as large a share or more. A small shift whose initial- and final-state parts nearly cancel can be off by a larger one. A member with unlike atoms of an element gives the sort that its note names. Unless the quantity names an element, that atom can be of another element from one member to the next, as the one that binds comes first. Outside metals each face has its own zero, its vacuum level, so a change of binding energy between faces includes that of their potentials, and spectra wouldn't show it as it stands. Members can differ in their site and coverage, and their own records have the known errors."], "members": [{"member": "Hf(NMe2)4", "note": "1s of C in C8H25HfN4, bonded to 3 H and N; the mean of 4 at 289.76 and 4 at 289.90 in r²SCAN; its sort is unchecked against measurements", "r²SCAN": 289.83, "HSE06": 289.85, "PBEsol": 289.79}, {"member": "HfCp(NMe2)3", "note": "1s of C in C11H24HfN3, bonded to 3 H and N; its sort is unchecked against measurements", "r²SCAN": 290.07, "HSE06": 290.07, "PBEsol": 290.03}], "agreement": {"margin": 0.1, "all methods": {"on_each_member's_sign": {"agree": 2, "disagree": 0}, "on_each_pair's_order": {"agree": 1, "disagree": 0}}, "HSE06 against r²SCAN": {"on_each_member's_sign": {"agree": 2, "disagree": 0}, "on_each_pair's_order": {"agree": 1, "disagree": 0}, "mean_difference": 0.01, "mean_absolute_difference_as_percent_of_the_mean_size": 0.0, "mean_absolute_difference_in_changes_between_members_as_percent_of_their_mean_size": 8.3}, "PBEsol against r²SCAN": {"on_each_member's_sign": {"agree": 2, "disagree": 0}, "on_each_pair's_order": {"agree": 1, "disagree": 0}, "mean_difference": -0.04, "mean_absolute_difference_as_percent_of_the_mean_size": 0.0, "mean_absolute_difference_in_changes_between_members_as_percent_of_their_mean_size": 0.0}}}]}